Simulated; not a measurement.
{"formula": "Y2Co3Si", "space_group": "P6_3/mmc", "property": "magnetocrystalline anisotropy and orbital moments", "method": {"name": "r²SCAN with spin–orbit coupling, in the projected form, by second variation, summed by tetrahedra, without the spins' canting", "program": "dft", "known_error": "On 20 ferromagnetic metals in our tests, given their measured structures and orders, it had the measured easy direction for 16 and the anisotropy constant within a factor of two for 10, but another order can reverse its sign. r²SCAN has no unique form for spins that can tilt. On 60 random magnets with small cells, in the DFT code but with smearing, older PAW data and coarser k-meshes, the spin–orbit part in its multicollinear form, which we trust less, differed from the projected form's by a median of 21%, and had the other sign for 6."}, "notes": ["The anisotropy is for 0 K, and includes the dipolar energy. We haven't tested the orbital moments against measurements.", "The remaining notes are on the crystal's structure and ground state.", "r²SCAN puts the magnetic metals Cr, Fe and Co too low in energy beside many of their compounds, so one that has been made can seem unstable, most of all where that element is among its competing phases.", "r²SCAN can give a metal moments that are too large, or that the real one lacks, and can choose the wrong order."], "caution": "The crystal's structure or ground state is in some doubt; see the notes after the results.", "values": {"anisotropy_constant_MJ_per_m3": -0.26, "anisotropy_energy_meV_per_magnetic_atom": -0.051, "easy_plane_at_right_angles_to": "c", "direction_is_clear_of_the_k_point_error": true, "field_that_turns_it_out_of_the_plane_T": 1.5, "spin_magnetisation_T": 0.43, "orbital_moments_μB": {"spins along c": {"Y": -0.006, "Co": 0.074}, "spins along a": {"Y": -0.014, "Co": 0.077}}}, "structure": {"cell": {"a": 5.124, "c": 8.433}, "sites": [["Y", "4f", "1/3", "2/3", 0.0675], ["Co", "6h", 0.8283, 0.6566, 0.25], ["Si", "2a", 0, 0, 0]], "relaxed_in": "r²SCAN", "starting_structure": "a calculated one from the Alexandria database"}, "ground_state": {"method": "r²SCAN", "program": "dft", "energy_above_hull_meV_per_atom": 88, "magnetic_order": "ferromagnetic", "kind_of_order_is_decided_in_this_method": false}, "notes_on_the_results": {"notes": ["Spin–orbit coupling is added to the collinear state by second variation. In r²SCAN the spin moments within atomic spheres are Y −0.24, Co 1.63 μB.", "The spins lie in the plane at right angles to c. Along c they cost 0.051 meV per magnetic atom more, so K = −0.256 MJ/m³, to within about 0.024 from the k-points and how they are summed.", "In meV per magnetic atom, the energy along a less that along c is made of −0.0362 from spin–orbit coupling in second variation with smearing, +0.0026 from removing the smearing and −0.0174 from the dipolar fields between the atoms (without a sample's shape). Half the change in each element's spin–orbit energy is Y −0.0481, Co +0.0110, Si −0.0024. That splits what two elements cause together equally between them, and would add up to the first part if second order were exact.", "Orbital moments are means over a site's atoms, projected on orthogonalised (Löwdin) atomic orbitals, in second variation, and positive where parallel to the atom's spin.", "As a magnet it has no easy axis, and so no magnetic hardness.", "The dipolar part is summed over the spin density of the run without spin–orbit coupling. It leaves out each atom's field on itself, taking an atom to be all the points that lie nearest to it. With touching spheres as the atoms, it would be −0.0157 meV per magnetic atom, in place of −0.0174.", "In its projected form, r²SCAN sees the spin density only along the direction that is being tested, so a tilt of the spins away from that direction has no exchange field. Symmetry lets the spins cant when they lie along some of these directions. The projected form leaves out the energy of that canting, which can exceed the whole anisotropy, and reverse its sign.", "The finest k-mesh has 2,560 points. The directions' energies are summed on it by tetrahedra, which have no smearing but converge more slowly with the k-mesh. The density, the spin and orbital moments and the elements' shares have a Gaussian smearing of 0.1 eV. The PAW data and the cutoff, of 561 eV, are the defaults of the DFT code.", "The remaining notes are on the crystal's structure and ground state.", "The magnetic order is undecided, since the lowest states are too close to rank with confidence."]}, "run_times": {"this_property": ["r²SCAN single point (12 atoms, 320 k-points, spin-polarised): 24 s on 4 vCPUs (Intel Xeon).", "NumPy and SciPy, dipolar sum over the spin density: 8 s on 4 vCPUs (Intel Xeon).", "r²SCAN single point with force-theorem magnetic anisotropy, continued from the converged state (12 atoms, 320 k-points, 2,560-point k-mesh for the non-self-consistent bands, spin-polarised): 3.8 min on 4 vCPUs (Intel Xeon).", "Together these used 17 vCPU-minutes."]}}